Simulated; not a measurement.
{"step": "Al(CH3)2F* → Al(CH3)F* + CH3*", "face": "RhAl(110)", "about": "Part of a network of reactions for the thermal atomic layer deposition of RhAl on itself. The slab was cut from the crystal at rev-vdW-DF2's lattice (a = 2.990 Å), and is 6.4 Å thick, with its lowest 50% of atoms held and Al and Rh outermost. In rev-vdW-DF2 it had the lowest surface energy of 8 endings of 5 low-index faces that aren't polar, each in its smallest cell, at chemical potentials midway between those of the film's equilibria with its two neighbouring solids. In rev-vdW-DF2's tests of this slab with Cl, CO and an adatom, a finer k-mesh than the energies' moved an energy of adsorption by up to 0.04 eV (2.3%), a wider cell (where the site was the same) by 0.009 eV (0.5%), and more held layers by 0.06 eV (3.7%), where the percentages are of those energies' mean size.", "method": "Plane-wave PAW DFT in our DFT code. rev-vdW-DF2 made the structures and vibrations, from starts that learned potentials proposed, and r²SCAN+rVV10, optB88-vdW and RPBE are single points on those structures. optB88-vdW is close kin to rev-vdW-DF2, so their agreement shows little, and RPBE has no dispersion, so it binds large fragments too weakly. A star marks what is adsorbed. Each fragment is alone in its cell on a clean face, where a film that grows is crowded and rough. Energies are electronic, with no zero-point energy unless they say so. The slab is Al32Rh32, with its lowest 32 atoms held, in a cell of 1.01 nm² by 25 Å, with a dipole correction. Its k-mesh is 2×2 shifted for structures and 3×3 for energies, which are extrapolated from a Gaussian smearing of 0.2 eV. Each energy had a search for lower electronic states. rev-vdW-DF2's also tested for a magnet, and the other methods have spin only where it found one. Wavenumbers are with the slab held still, so by the reduced mass the stretch of a bond to one of its atoms is too low, by up to about half where that atom is much the lighter. Reactants and products are each at their lowest found, and apart, from runs that aren't among those timed here. Free molecules and solids were relaxed in rev-vdW-DF2 too, in cells and meshes of their own, and each method has one cutoff for them and the slab. Atoms count as bonded within 1.22 times the sum of their covalent radii plus 0.1 Å, and hollows of different stacking aren't told apart.", "search": "The learned potential PET-MAD began 18 scans and 40 guesses with the bonds half made, and refined the lowest, which it also tried at 24 other places. Another learned potential climbed from 32 copies of the lowest tops. DFT tried 3 of the lowest paths, and a lower one may exist. Moves between sites and conformers are taken to be faster than the step. One calculator jumped between all these structures, which is the likely cause of any warning on its trajectory's energy.", "known_errors": ["Against 15 barriers of small molecules on Ru, Rh, Ir and NiAl, derived from measurements (three are those of functionals that match molecular beams, one of them RPBE), the mean absolute error was 0.41 eV (46% of the mean size) in rev-vdW-DF2, 0.50 (55%) in r²SCAN+rVV10, 0.35 (39%) in optB88-vdW and 0.16 (18%) in RPBE. On average rev-vdW-DF2 put the 7 from the gas 0.56 eV (77%) too low, the 5 splittings on the surface 0.29 eV (31%) too low and the 3 recombinations 0.28 eV (22%) too high. In rev-vdW-DF2, 29 differences between them of over 0.2 eV (0.87 on average) were 58% off, and 86% had the right sign. So rev-vdW-DF2 missed our pass mark (0.2 eV and 25%, with differences under 50% off and 85% right in sign). RPBE met it. Trends between faces are barely tested. No measured case had a halogen, a precursor or a large ligand, or was on Mo or a silicide.", "In all 26 whole reactions that were checked against tabulated enthalpies (of metal halides, carbonyls and RuO₄), all four methods put the way from the gaseous precursor to the film too far uphill, by a mean 1.6 to 1.9 eV a molecule (47% to 57% of the mean size). Their spread doesn't show this error, and how it's shared among the steps is unknown.", "A random 162 steps were searched again on PET-MAD alone, about three times as hard and from another seed. In rev-vdW-DF2 its top was over 0.1 eV lower (about 14% of a typical barrier) in 24, and that much higher in 11. Only 10 of the lower ones were converged saddles that lead to the products, and those were at most 0.5 eV lower.", "As a test of the program alone, VASP made r²SCAN+rVV10 single points on the same structures for 1099 steps of smaller fragments without spin. Its barriers differed from our DFT code's by a mean 0.004 eV (0.6% of their mean size), and by at most 0.03."], "outcome": "The top is a saddle that was converged on DFT's forces, with a negative curvature along its mode. DFT relaxations from its two sides gave the structures before and after it. Those could stop at 0.05 eV/Å, so either may be a shelf and no true minimum. The Al–C distance is already 2.85 Å in the minimum before this saddle, which is past what counts as a bond. DFT also followed that first stretch, and its top lies 0.01 eV lower in rev-vdW-DF2, though that is no converged saddle.", "top_above_the_reactants_eV": {"rev-vdW-DF2": 0.02, "r²SCAN+rVV10": 0.01, "optB88-vdW": 0.06, "RPBE": 0.06, "range": "0.05 eV, of values near zero (0.05 eV without RPBE)"}, "top_above_the_free_molecule_eV": {"rev-vdW-DF2": -1.69, "r²SCAN+rVV10": -2.0, "optB88-vdW": -1.62, "RPBE": -0.68, "range": "1.32 eV, 88% of their mean size (0.38 eV without RPBE)", "signs": "agree"}, "reaction_energy_eV": {"rev-vdW-DF2": -0.13, "r²SCAN+rVV10": -0.15, "optB88-vdW": -0.09, "RPBE": -0.13, "range": "0.06 eV, 48% of their mean size (0.06 eV without RPBE)", "signs": "agree"}, "rates": {"about": "By transition-state theory, at kT/h over the highest in free energy of the top and the two sides, with no tunnelling, diffusion or count of equivalent paths. Where two fragments meet, a constant is per site, and is to be multiplied by both coverages. The adsorbate's atoms vibrate harmonically on a rigid slab, with imaginary modes and those under 50 cm⁻¹ raised to that, which understates the entropy of what is loosely bound.", "°C": [200, 300, 400], "forward": {"rev-vdW-DF2_zero_point_change_to_the_top_eV": -0.04, "rev-vdW-DF2_prefactor_over_the_top_at_300_°C_per_s": "4.8e+12", "log10_rate_constant_per_s": {"rev-vdW-DF2": [12.9, 12.9, 12.9], "r²SCAN+rVV10": [12.9, 12.9, 12.9], "optB88-vdW": [12.5, 12.5, 12.6], "RPBE": [12.5, 12.5, 12.6], "range": [0.4, 0.4, 0.3], "range_without_RPBE": [0.4, 0.4, 0.3]}}, "backward": {"rev-vdW-DF2_zero_point_change_to_the_top_eV": 0.01, "rev-vdW-DF2_prefactor_over_the_top_at_300_°C_per_s": "2.1e+12", "log10_rate_constant_per_s": {"rev-vdW-DF2": [10.7, 11.0, 11.2], "r²SCAN+rVV10": [10.5, 10.8, 11.0], "optB88-vdW": [10.7, 11.0, 11.2], "RPBE": [10.3, 10.6, 10.9], "range": [0.4, 0.4, 0.3], "range_without_RPBE": [0.2, 0.2, 0.2]}}, "from_the_gas": {"about": "Of an ideal gas that is trapped at every collision, and then either leaves or takes this step, on 15 sites a nm².", "collisions_per_site_and_s_at_10_Pa": [9300.0, 8400.0, 7800.0], "log10_chance_per_collision": {"rev-vdW-DF2": [0.0, 0.0, 0.0], "r²SCAN+rVV10": [0.0, 0.0, 0.0], "optB88-vdW": [0.0, 0.0, 0.0], "RPBE": [0.0, -0.3, -0.8], "range": [0.0, 0.3, 0.8], "range_without_RPBE": [0.0, 0.0, 0.0]}}}, "in_rev-vdW-DF2": {"apart": {"Al(CH3)2F*": "Al to 2 Al and 2 Rh; C to 1 Rh; F to 1 Al", "Al(CH3)F*": "Al to 2 Al and 2 Rh; F to 1 Al", "CH3*": "C to 1 Al and 2 Rh"}, "along_the_path": {"before": {"eV_against_the_top_on_the_structures_mesh": -0.01, "parting_Al1–C6_Å": 2.85, "bonded": "Al to 2 Al and 2 Rh; C to 1 Rh; F to 1 Al"}, "top": {"eV_against_the_top_on_the_structures_mesh": 0.0, "parting_Al1–C6_Å": 3.07, "bonded": "Al to 2 Al and 2 Rh; C to 1 Rh; F to 1 Al"}, "after": {"eV_against_the_top_on_the_structures_mesh": -0.03, "parting_Al1–C6_Å": 3.56, "bonded": "Al to 2 Al and 2 Rh; C to 1 Al and 2 Rh; F to 1 Al"}}, "at_the_top": {"bonds_to_the_slab_Å": {"Al1–Rh(s)": [2.44, 2.66], "Al1–Al(s)": [2.76, 3.03], "C6–Rh(s)": [2.26], "F10–Al(s)": [1.93]}, "own_bonds_Å": {"Al1–C2": 1.95, "Al1–F10": 1.83}, "bader_charge_e": 0.07, "bader_charges_e": {"Al1": 2.05, "C2": -0.73, "C6": -0.35, "F10": -0.96}, "work_function_eV": {"clean": 5.05, "with_it": 4.76}, "d_band_centre_of_the_bonded_atoms_when_clean_eV": -1.61, "largest_move_of_a_slab_atom_Å": 0.21, "wavenumbers_cm-1": "26i 66 83 98 130 149 164 174 234 310 327 344 481 589 634 649 661 705 1177 1229 1305 1396 1399 1417 2549 2918 2930 2989 3006 3012", "structure_Å": "Al1 0.00 0.00 1.95; C2 -0.62 0.51 3.73; H3 -1.17 -0.32 4.20; H4 0.21 0.78 4.40; H5 -1.31 1.37 3.68; C6 2.00 2.33 1.82; H7 2.75 1.67 2.28; H8 1.17 2.44 2.54; H9 2.47 3.36 1.86; F10 1.61 -0.87 2.09; Al(s) -1.73 1.48 -0.04; Al(s) 1.84 -1.04 0.19; Rh(s) 0.91 1.56 0.00; Rh(s) -0.82 -0.95 -0.15"}}, "notes": ["No barrier was sought between the gas and its adsorbed state."], "run_times": ["a search for a fragment's poses with the learned potential PET-MAD (74 atoms): 522 s on 16 vCPUs (Intel Xeon).", "a search for a step's saddles with the learned potential PET-MAD (74 atoms): 471 s on 16 vCPUs (AMD EPYC).", "rev-vdW-DF2 search for a saddle and its ends in our DFT code, with the learned potential PET-MAD choosing the steps, 3 runs (74 atoms): 788 to 1,628 s each on 16 vCPUs (AMD EPYC, Intel Xeon).", "rev-vdW-DF2 relaxation of a slab in our DFT code (64 atoms): 21 s on 16 vCPUs (AMD EPYC).", "rev-vdW-DF2 single point on a slab in our DFT code, with a search for lower electronic states, 3 runs (64 to 74 atoms): 12 to 735 s each on 16 vCPUs (AMD EPYC, Intel Xeon).", "r²SCAN+rVV10 single point on a slab in our DFT code, with a search for lower electronic states, 2 runs (64 to 74 atoms): 72 to 102 s each on 16 vCPUs (AMD EPYC).", "optB88-vdW single point on a slab in our DFT code, with a search for lower electronic states, 2 runs (64 to 74 atoms): 21 to 103 s each on 16 vCPUs (AMD EPYC, Intel Xeon).", "RPBE single point on a slab in our DFT code, with a search for lower electronic states, 2 runs (64 to 74 atoms): 18 to 41 s each on 16 vCPUs (AMD EPYC).", "searches for saddles and their ends with a learned potential, and not DFT (74 atoms): 8 s on one shared H100.", "rev-vdW-DF2 force constants of an adsorbate by finite differences in our DFT code, 2 runs (74 atoms): 264 to 347 s each on 16 vCPUs (AMD EPYC)."]}